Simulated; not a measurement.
{"formula": "Ti3NbSn2", "space_group": "P-3m1", "property": "relaxed structure and formation energy", "method": {"name": "r²SCAN", "program": "dft", "known_error": "On alloys and other crystals with few anions or none in our tests, it missed measured formation enthalpies by 0.05 eV per atom and volumes by 1.5% on average. Its competing phases and elements may have used any of our builds. Put on one zero, their energies agreed within 0.13 meV per atom in nine of ten, but about one magnetic run in fifty ended in another state."}, "notes": ["A learned potential took the relaxation's first steps, and DFT finished it. No distortion of lower symmetry was looked for, except any that an order of spins or orbitals brings, so the crystal may be unstable against one.", "The values with spin–orbit coupling rest on a further run, with no atom moved and the spins started along c. All the others leave it out.", "The hull is built from a list of measured and predicted phases of these elements, in the same method. Most of those were relaxed by a learned potential and then loosely by DFT, which in a few left the potential's cell as it was.", "In our tests the cohesive energies of 22 transition metals missed by 0.4 eV per atom on average, and a compound carries its elements' errors in proportion.", "The states at the Fermi level are averaged over about 0.1 eV.", "A label such as Ti1 counts that element's sites, in the structure's order.", "The formation energy is relative to ω-Ti (lower in r²SCAN than its usual form), bcc Nb and grey Sn.", "r²SCAN puts grey tin, the reference for Sn, about 0.1 eV per atom too far below white tin, the metal (against the real difference in Mehl et al., arXiv:2010.07168). So a metal's formation energy can be about 0.1 eV too high for each Sn atom, as our fit to measured intermetallics also finds, with a wide scatter. That changes its energy above the hull only where elemental Sn is a competing phase."], "caution": "Some of these results are doubtful; see the notes after them.", "structure": {"cell": {"a": 4.698, "c": 5.711}, "sites": [["Ti", "1a", 0, 0, 0], ["Ti", "2d", "1/3", "2/3", 0.2986], ["Nb", "1b", 0, 0, 0.5], ["Sn", "2d", "1/3", "2/3", 0.7822]], "relaxed_in": "r²SCAN", "before_relaxation": {"source": "a guess, made by putting other elements into another crystal's structure, and relaxing or resizing it with learned potentials", "space_group": "P-3m1", "cell": {"a": 4.733, "c": 5.605}, "sites": [["Ti", "1a", 0, 0, 0], ["Ti", "2d", "1/3", "2/3", 0.2684], ["Nb", "1b", 0, 0, 0.5], ["Sn", "2d", "1/3", "2/3", 0.7626]]}}, "values": {"formation_energy_eV_per_atom": -0.379, "energy_above_hull_meV_per_atom": 0, "cohesive_energy_eV_per_atom": 4.88, "band_gap_eV": 0.0, "states_at_fermi_level_per_eV_per_atom": 0.54, "unenhanced_sommerfeld_coefficient_mJ_per_K2_per_mol_of_atoms": 1.28, "density_g_per_cm3": 7.21, "volume_Å3_per_atom": 18.19, "magnetic_order": "antiferromagnetic", "kind_of_order_is_decided_in_this_method": true, "net_moment_μB_per_formula_unit": 0.0, "formation_energy_with_spin_orbit_eV_per_atom": -0.379, "band_gap_with_spin_orbit_eV": 0.0, "states_at_fermi_level_with_spin_orbit_per_eV_per_atom": 0.54, "dimensions_of_bonding": 3, "is_polar": false, "nearest_neighbours_Å": {"Ti–Sn": 2.75, "Ti–Nb": 2.86}, "neighbours": {"Ti1": "2 Nb at 2.86 Å, 6 Sn at 2.98 Å and 6 Ti at 3.20 Å", "Ti2": "5 Sn (3 at 2.75, 1 at 2.76 and 1 at 2.95 Å), 3 Nb at 2.95 Å and 3 Ti at 3.20 Å", "Nb": "8 Ti (2 at 2.86 and 6 at 2.95 Å) and 6 Sn at 3.15 Å", "Sn": "8 Ti at 2.75 to 2.98 Å and 3 Nb at 3.15 Å"}, "shortest_distances_of_other_pairs_Å": {"Sn–Sn": 3.68}, "lowest_mixture_of_other_formulas": [{"formula": "Ti2NbSn", "space_group": "Cmcm", "share_of_atoms": 0.556, "formation_energy_eV_per_atom": -0.358, "structure_is_from": "OQMD"}, {"formula": "Ti6Sn5", "space_group": "P6_3/mmc", "share_of_atoms": 0.407, "formation_energy_eV_per_atom": -0.397, "structure_is_from": "the Materials Project"}, {"formula": "Nb3Sn", "space_group": "Pm-3n", "share_of_atoms": 0.037, "formation_energy_eV_per_atom": -0.226, "structure_is_from": "the Materials Project"}], "energy_above_that_mixture_meV_per_atom": -10}, "notes_on_the_results": {"notes": ["Another structure of this formula, one from Alexandria in space group Cmmm, lies 27 meV per atom above the crystal.", "Only some starts reach its moments, and DFT often gives such a metal moments that the real one lacks, so this one's may not be real."]}, "run_times": {"relaxation_and_ground_state": ["The learned potential PET-MAD, first guess at the structure, which DFT may not use (6 atoms): 13 s on 4 vCPUs (AMD EPYC).", "r²SCAN single point, 9 runs: from 6 s (6 atoms, 288 k-points, light settings) to 20 s (12 atoms, 144 k-points, spin-polarised, light settings) on 4 vCPUs (AMD EPYC), summing to 1.8 min.", "r²SCAN single point, 3 runs (12 atoms, spin-polarised): from 9 s (144 k-points, light settings) to 18 s (540 k-points) on 16 vCPUs (AMD EPYC), summing to 36 s.", "r²SCAN relaxation (6 atoms, 448 k-points, 7 steps): 12 s on 4 vCPUs (AMD EPYC).", "r²SCAN relaxation, 2 runs (6 atoms, 448 k-points, spin-polarised, 2 steps): 9 s each on 16 vCPUs (AMD EPYC).", "r²SCAN single point with band energies (12 atoms, 540 k-points, bands at 139 k-points, spin-polarised): 19 s on 16 vCPUs (AMD EPYC).", "r²SCAN single point with density of states (12 atoms, 72 k-points, 576-point k-mesh for the density of states, spin-polarised): 12 s on 16 vCPUs (AMD EPYC).", "r²SCAN+SOC single point with density of states (12 atoms, 72 k-points, 576-point k-mesh for the density of states): 25 s on 16 vCPUs (AMD EPYC).", "Together these used 38 vCPU-minutes."]}}